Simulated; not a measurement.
{"formula": "BaAgAlF6", "space_group": "P312", "property": "refractive index and optical absorption", "method": {"name": "r²SCAN by independent particles, moved to HSE06's gap, without excitons, local fields, phonons or spin–orbit coupling", "program": "dft", "known_error": "In our tests on 54 crystals with direct gaps over 1.2 eV, it missed the refractive index measured below the gap by 3% on average, while Abbe numbers were about a quarter too high, and absorption near the edge was often only half the measured."}, "notes": ["The onsets rest on HSE06's gap, which is too narrow in such halides, and leave out excitons, which lower a real edge and so take back part of that error. In our tests on five, that gap lay from 1.5 eV under the measured edge of absorption to 0.3 above it.", "The remaining notes are on the crystal's structure and ground state.", "r²SCAN puts Cu's and Ag's filled d levels too high, so such a compound's gap is typically 1 to 2 eV too narrow, and can close."], "caution": "Some of these results are doubtful; see the notes after them.", "structure": {"cell": {"a": 5.731, "c": 5.139}, "sites": [["Ag", "1a", 0, 0, 0], ["Ba", "1d", "1/3", "2/3", 0.5], ["Al", "1e", "2/3", "1/3", 0], ["F", "6l", 0.4097, 0.0717, 0.7964]], "relaxed_in": "r²SCAN", "starting_structure": "a calculated one from the Alexandria database"}, "values": {"refractive_index_at_long_wavelengths": 1.46, "electronic_permittivity": 2.14, "refractive_index_at_589_nm": 1.47, "birefringence_at_long_wavelengths": 0.006, "birefringence_at_589_nm": 0.006, "abbe_number": 83, "onset_of_direct_absorption_at_1_per_μm_eV": 6.44, "onset_above_band_gap_eV": 1.37, "onset_of_direct_absorption_at_10_per_μm_eV": 8.3, "direct_absorption_at_589_nm_per_μm": 0, "efficiency_of_an_ideal_solar_cell_0.5_μm_thick_by_direct_absorption_percent": 0.0}, "ground_state": {"method": "r²SCAN", "program": "dft", "energy_above_hull_meV_per_atom": 62, "magnetic_order": "none"}, "notes_on_the_results": {"notes": ["Every transition is moved up by 1.53 eV, which makes the least direct gap 5.10 eV, as in HSE06. The band gap in HSE06 is 5.08 eV, and without phonons nothing is absorbed between the two.", "The transition across r²SCAN's least direct gap, at Γ, is forbidden or nearly so: its Kane energy 2|p|²/m is under 0.01 eV. The first transition at that point whose mean Kane energy is 1 eV or more lies 2.91 eV higher.", "Direct absorption that is under 1 per μm, but can still matter in a thick piece, begins at the least direct gap of 5.10 eV.", "Some polarisation reaches 1 per μm at 6.24 eV, and each has done so by 6.97 eV. But they don't all reach it at once until 7.17 eV. By axis, it is first reached at 6.24 eV across c and 6.96 eV along c.", "Up to 12 eV, the mean ε₂, smoothed, has peaks of 1.4 at 9.4 eV and 1.2 at 11.3 eV.", "Spin–orbit coupling, which is left out, narrows the least direct gap by 0.11 eV, and may move the onsets by as much."]}, "run_times": {"this_property": ["HSE06 single point (9 atoms, 4×4×4 k-mesh): 13 s on 16 vCPUs (AMD EPYC).", "r²SCAN single point with independent-particle optics, 2 runs (9 atoms, 150 k-points): 12 s (1 k-point for the optics, 23 empty bands) and 9.2 min (36 empty bands) on 4 vCPUs (AMD EPYC).", "Together these used 41 vCPU-minutes."]}}